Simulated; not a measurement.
{"formula": "FeNbO4", "space_group": "P2/c", "property": "refractive index and optical absorption", "method": {"name": "r²SCAN+U by independent particles, moved to HSE06's gap, without excitons, local fields, phonons or spin–orbit coupling", "program": "dft", "known_error": "We have no test on magnets, and in our tests on 54 other crystals with direct gaps over 1.2 eV, it missed the refractive index measured below the gap by 3% on average."}, "notes": ["In a magnet one shift for all transitions is crude, and those within an ion's own shell, which colour many such crystals, are missing.", "The onsets share the error of HSE06's gap. In our tests on 44 magnetic insulators of 3d metals, HSE06 missed the measured gap, mostly an edge of absorption, by 0.7 eV on average, and was usually too wide.", "The remaining notes are on the crystal's structure and ground state.", "In our tests on oxides, the gap in r²SCAN with a U missed measured ones by 0.5 eV on average, and was about as often too wide as too narrow.", "r²SCAN+U can choose the wrong magnetic order, or give one to a crystal that really has none."], "values": {"refractive_index_at_long_wavelengths": 2.34, "electronic_permittivity": 5.47, "refractive_index_at_589_nm": 2.44, "refractive_index_at_589_nm_by_polarisation": {"along b": 2.35, "at 5° from c": 2.47, "nearly perpendicular to the bc plane": 2.52}, "birefringence_at_long_wavelengths": 0.137, "birefringence_at_589_nm": 0.168, "abbe_number": 17, "onset_of_direct_absorption_at_1_per_μm_eV": 3.67, "onset_above_band_gap_eV": 0.11, "onset_of_direct_absorption_at_10_per_μm_eV": 3.9, "direct_absorption_at_589_nm_per_μm": 0, "efficiency_of_an_ideal_solar_cell_0.5_μm_thick_by_direct_absorption_percent": 0.6}, "structure": {"cell": {"a": 4.668, "b": 5.631, "c": 4.994, "beta": 90.54}, "sites": [["Fe", "2e", 0, 0.1696, 0.25], ["Nb", "2f", 0.5, 0.684, 0.25], ["O", "4g", 0.2315, 0.1153, 0.917], ["O", "4g", 0.275, 0.3873, 0.4237]], "relaxed_in": "r²SCAN+U (U = 2.5 eV on Fe)", "starting_structure": "a measured one from the Crystallography Open Database"}, "ground_state": {"method": "r²SCAN+U", "program": "dft", "energy_above_hull_meV_per_atom": 0, "magnetic_order": "antiferromagnetic"}, "notes_on_the_results": {"notes": ["Every transition is moved up by 0.99 eV, which makes the least direct gap 3.60 eV, as in HSE06. The band gap in HSE06 is 3.57 eV, and without phonons nothing is absorbed between the two.", "The transition across r²SCAN+U's least direct gap is forbidden or nearly so: its Kane energy 2|p|²/m is under 0.01 eV. The first transition at that point whose mean Kane energy is 1 eV or more lies 2.31 eV higher.", "The polarisations' onsets lie close together: their spread, from where one reaches 1 per μm to where all do, is 0.07 eV.", "Up to 11 eV, the mean ε₂, smoothed, has a peak of 7.9 at 6.0 eV."]}, "run_times": {"this_property": ["HSE06 single point with band energies (24 atoms, 36 k-points, bands at 6 k-points, spin-polarised): 7.0 min on 16 vCPUs (AMD EPYC).", "r²SCAN+U single point with independent-particle optics, 2 runs (24 atoms, 150 k-points, spin-polarised): 29 s (1 k-point for the optics, 75 empty bands) and 16 min (102 empty bands) on 16 vCPUs (AMD EPYC).", "Together these used 6.2 vCPU-hours."]}}